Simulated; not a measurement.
{"material": "A free film of polar orthorhombic (Pmn2₁) HfO2 with (110) faces, 5 layers of cations thick, at its crystal's own lattice, with 1 × (HF taken up) on each face of the cell", "series": ["A free film of polar orthorhombic (Pmn2₁) HfO2 with (110) faces, 5 layers of cations thick, at its crystal's own lattice, with both faces ended alike. What changes is the ending.", "A free film of HfO2 with faces that come from the fluorite cube's {111}, 5 layers of cations thick, at its crystal's own lattice, with 1 × (HF taken up) on each face of the cell. What changes is the phase and its face."], "method": "Plane-wave PAW DFT in VASP 6.6.1, with static nuclei and a 600 eV cutoff, on a neutral periodic film of Hf20O40F2H2 with 14 Å of vacuum and a dipole correction. It was cut from the crystal's r²SCAN+rVV10 structure (indexed on a cell of 3.406, 5.131 and 3.787 Å at 90.0°, 90.0° and 90.0°), with a face of 7.230 × 7.230 Å at 63.2°. Energies are on a 1×2 k-mesh that is shifted off Γ. Levels are on a 2×2 one with Γ, which can miss a band's edge, and so are HSE06's energies, as differences from r²SCAN+rVV10's. One-shot HSE06 is HSE06's energy and levels on r²SCAN+rVV10's orbitals, without self-consistency. There is no vibrational energy, substrate or electrode. The learned potential PET-MAD, with an electrostatic term of ours, relaxed 423 arrangements of a face on 1 cut of the crystal, with the inside held, and then 48 whole films. With its steps, r²SCAN+rVV10 relaxed 4 structures, and this is the lowest that keeps the phase. The others ended +0.03, +0.06 and +0.06 eV from it. No larger cell was searched, and no other phase unless the film fell into it. Every atom was free, with no symmetry. The other functionals' values are single points on that structure and on its crystal's. By our own marks, a film keeps its phase if at most a twentieth of its middle layers' bonds break, as few are new, and as vectors they lie within 0.35 Å of the crystal's on average. A bond that moves by over 1.2 Å counts as broken.", "known_errors": ["We have no measured energy for this sort of ending.", "The crystals' ionisation energies in HSE06, one-shot or self-consistent, against 9 from photoemission on oxides and GaN: 7% off on average (our mark is 10%), and 3 are too large in size; the changes between them are 71% off (mark 50%), and 24 of 27 go the right way. This missed our marks.", "A search with twice the effort, from another seed, found a lower form, by over 0.02 J/m², in 3 of 34 films with an ending or moved ions that keep their phase. The largest gain was 0.09 J/m², or 8% of their mean surface energy.", "The records give the forms so found, but a film with no such start may have missed as much.", "With hydrogen on the faces, the levels depend on which of several nearly tied arrangements is lowest. In 33 of our first 94 watered films with several forms, those within 0.1 eV of each other differed by over 0.5 eV in the vacuum's step, and by up to 1.9 eV, or 30% of an ionisation energy.", "In PBEsol, Quantum ESPRESSO's energies for each area differ from VASP's by 1.1% on average, in 82 of our bare films.", "On average over the 348 of our bare HfO2 films that had both, one-shot HSE06 differs from self-consistent HSE06 by 0.3% in the energy for each area, +0.05 eV (+0.6%) in the ionisation energy and +0.13 eV (+2.5%) in the gap.", "Another code, our DFT code, with its own PAW files, puts the polar, antipolar and tetragonal crystals' r²SCAN+rVV10 energies over the monoclinic's within 2.1 meV per cation of VASP's, and within 3.5%."], "thickness_at_the_crystal's_density_nm": 1.42, "r²SCAN+rVV10_phase": "Of the 56 bonds that its middle has as cut, it has broken 0, and it has made 0 new. As vectors they lie 0.06 Å from the crystal's. The coordination there is 6.6. So it keeps its phase.", "energies": {"about": "The film's energy over that of its crystal and the gases, for the area of its two faces, so it's their mean. The cell takes up 2 HF, as free molecules at 0 K.", "surface_energy_J_per_m2": {"r²SCAN+rVV10": 0.861, "r²SCAN": 0.646, "PBEsol": 0.611, "LDA": 0.743, "one-shot HSE06": 0.563, "spread_as_percent_of_the_main_value": 35}, "the_compound's_usual_phase": "monoclinic (P2₁/c)", "the_film's_energy_over_that_phase's_crystal_and_the_gases_meV_per_cation": {"r²SCAN+rVV10": 360.5, "r²SCAN": 313.0, "PBEsol": 293.1, "LDA": 317.2, "one-shot HSE06": 300.2}, "its_own_crystal's_part_of_that_meV_per_cation": {"r²SCAN+rVV10": 109.9, "r²SCAN": 125.0, "PBEsol": 115.1, "LDA": 101.0, "one-shot HSE06": 136.2}, "coverage": "2.14 × (HF taken up) per nm²", "energy_of_the_change_from_the_bare_film_eV": {"for": "each (HF taken up)", "r²SCAN+rVV10": -2.325, "r²SCAN": -2.234, "PBEsol": -2.112, "LDA": -2.435, "one-shot HSE06": -2.119, "methods_agree_on_the_sign": "yes"}}, "r²SCAN+rVV10_stress": {"about": "The film's stress beyond its crystal's, as the mean of its two faces. It's positive where a face would shrink, and x is along the cell's first axis.", "surface_stress_N_per_m": {"xx": 3.15, "yy": 3.19, "xy": -0.08}}, "r²SCAN+rVV10_polarisation": {"cations'_mean_shift_against_the_anions_along_x_y_and_the_normal_A": {"in_the_crystal": [0.164, -0.267, 0.0], "in_the_film's_middle": [0.163, -0.265, 0.0]}, "about_that_shift": "The film's is the crystal's, plus the mean change in each middle cation's offset from the centre of the 8 anions that are its nearest in the unstrained crystal. ", "that_shift_in_the_middle_along_the_crystal's_as_percent_of_it": 99}, "levels_eV": {"the_top's_vacuum_over_the_bottom's": {"r²SCAN+rVV10": 0.0, "r²SCAN": 0.0, "PBEsol": 0.0, "LDA": 0.0}, "about_the_edges": "Against the vacuum beside each face. The film's own edges are its last filled and first empty levels, wherever in the film they lie. The crystal's edges are those of the bulk, placed by the mean potential at the middle layers' cations, so they leave out surface states and confinement.", "the_film's_own_edges": {"r²SCAN+rVV10": {"top": {"ionisation_energy": 7.56, "electron_affinity": 3.17}, "bottom": {"ionisation_energy": 7.55, "electron_affinity": 3.17}, "gap": 4.38}, "one-shot HSE06": {"top": {"ionisation_energy": 8.29, "electron_affinity": 2.68}, "bottom": {"ionisation_energy": 8.29, "electron_affinity": 2.68}, "gap": 5.61}}, "the_crystal's_edges": {"r²SCAN+rVV10": {"top": {"ionisation_energy": 7.68, "electron_affinity": 3.41}, "bottom": {"ionisation_energy": 7.68, "electron_affinity": 3.41}, "gap": 4.27}, "one-shot HSE06": {"top": {"ionisation_energy": 8.44, "electron_affinity": 2.93}, "bottom": {"ionisation_energy": 8.44, "electron_affinity": 2.93}, "gap": 5.51}}, "change_in_the_crystal's_ionisation_energy_from_the_bare_film_as_the_faces'_mean": {"r²SCAN+rVV10": 0.5, "one-shot HSE06": 0.5, "methods_agree_on_the_sign": "yes"}}, "r²SCAN+rVV10_structure": {"about": "Coordinations are Hoppe's effective ones, with their weighted bond lengths. An anion's charge is Bader's, with its hydrogens'. A face's anions are those down to 1.2 Å under its outer layer of cations.", "space_group_within_0.05_A": "P1", "its_cut_leaves_two_like_faces": true, "the_crystal": {"coordination": 6.7, "bond_A": 2.128, "bader_charge_e": 2.66, "anions": ["4 O on 3 cations at 2.09 Å, -1.32 e", "4 O on 4 cations at 2.19 Å, -1.34 e"]}, "layers_of_cations_from_the_top": {"coordination": [5.8, 6.7, 6.6, 6.7, 5.8], "bond_A": [2.109, 2.128, 2.126, 2.128, 2.109], "bader_charge_e": [2.66, 2.67, 2.66, 2.66, 2.66]}, "spacings_between_them_A": [2.817, 2.846, 2.848, 2.818], "their_changes_from_the_crystal's_percent": [-0.7, 0.3, 0.4, -0.7], "each_face's_anions_and_any_foreign_ones_inside": {"top": ["1 F on 1 cation at 1.96 Å, -0.73 e", "1 O on 2 cations at 2.04 Å, -1.30 e", "5 O on 3 cations at 2.14 Å, -1.32 e", "1 O on 4 cations at 2.19 Å, -1.35 e", "1 OH on 2 cations at 2.18 Å, -0.67 e"], "bottom": ["1 F on 1 cation at 1.96 Å, -0.73 e", "1 O on 2 cations at 2.04 Å, -1.30 e", "5 O on 3 cations at 2.14 Å, -1.32 e", "1 O on 4 cations at 2.19 Å, -1.35 e", "1 OH on 2 cations at 2.18 Å, -0.67 e"]}, "cell_A": [[7.23, 0.0, 0.0], [3.262, 6.452, 0.0], [0.0, 0.0, 29.0]], "fractional_positions": {"F": "0.2031 0.8427 0.7595; 0.6242 0.7639 0.2405", "H": "0.9430 0.9873 0.7565; 0.4805 0.0239 0.2434", "O": "0.8190 0.0517 0.7372; 0.9835 0.4265 0.7238; 0.4481 0.9889 0.7143; 0.4271 0.4656 0.7143; 0.6379 0.6265 0.6772; 0.0939 0.0916 0.6737; 0.0705 0.7207 0.6694; 0.6380 0.1507 0.6639; 0.2183 0.3410 0.6317; 0.7185 0.8401 0.6214; 0.3285 0.8047 0.6185; 0.8179 0.3204 0.6182; 0.4579 0.4474 0.5792; 0.9672 0.9484 0.5790; 0.9402 0.5532 0.5676; 0.4221 0.0681 0.5664; 0.0489 0.1929 0.5316; 0.5596 0.6886 0.5308; 0.1734 0.6586 0.5199; 0.6729 0.1580 0.5180; 0.3079 0.2942 0.4813; 0.8094 0.7931 0.4808; 0.7757 0.4104 0.4689; 0.2765 0.9149 0.4687; 0.3954 0.5464 0.4335; 0.9165 0.0254 0.4322; 0.5189 0.9997 0.4212; 0.0190 0.5094 0.4203; 0.1477 0.1488 0.3818; 0.6610 0.6387 0.3814; 0.6263 0.2497 0.3786; 0.1266 0.7481 0.3679; 0.3164 0.3289 0.3358; 0.7463 0.8966 0.3307; 0.3753 0.8734 0.3261; 0.8412 0.3289 0.3228; 0.4788 0.5187 0.2856; 0.0014 0.5400 0.2854; 0.0402 0.9837 0.2760; 0.4161 0.1479 0.2626", "Hf": "0.2722 0.2994 0.6996; 0.3153 0.7819 0.6967; 0.7968 0.3071 0.6944; 0.7540 0.8525 0.6903; 0.1419 0.1204 0.6007; 0.1477 0.6336 0.5995; 0.6423 0.6209 0.5984; 0.6539 0.1312 0.5939; 0.4865 0.4707 0.5010; 0.9942 0.9660 0.5006; 0.9979 0.4778 0.4997; 0.4995 0.9750 0.4986; 0.3349 0.3134 0.4056; 0.8464 0.3248 0.4019; 0.8343 0.8189 0.4007; 0.3461 0.8251 0.3989; 0.6154 0.2127 0.3097; 0.1600 0.1702 0.3053; 0.6856 0.6515 0.3033; 0.1681 0.6945 0.3000"}}, "run_times": ["a crystal's r²SCAN+rVV10 relaxation in VASP, with steps from PET-MAD (12 atoms): 437 s on 8 vCPUs (AMD EPYC).", "a search of the faces with the learned potential PET-MAD, 5 runs (60 to 64 atoms): 165 to 425 s each on 16 vCPUs (AMD EPYC, Intel Xeon).", "a film's r²SCAN+rVV10 relaxation in VASP, with steps from PET-MAD, 7 runs (60 to 64 atoms): 568 to 1,342 s each on 16 vCPUs (AMD EPYC, Intel Xeon).", "relaxations with the learned potential PET-MAD, 2 runs (60 to 64 atoms): 27 to 41 s each on 8 vCPUs (AMD EPYC, Intel Xeon).", "a film's single points in VASP, in r²SCAN+rVV10, r²SCAN, PBEsol and the LDA, with Bader's charges by critic2, 2 runs (60 to 64 atoms): 780 to 1,208 s each on 16 vCPUs (Intel Xeon).", "a film's one-shot HSE06 single point in VASP, after one in r²SCAN+rVV10, 2 runs (60 to 64 atoms): 1,233 to 1,463 s each on 16 vCPUs (AMD EPYC, Intel Xeon).", "a crystal's single points in VASP, in r²SCAN+rVV10, r²SCAN, PBEsol and the LDA, with Bader's charges by critic2, 2 runs (12 atoms): 237 to 302 s each on 8 vCPUs (AMD EPYC).", "a crystal's one-shot HSE06 single point in VASP, after one in r²SCAN+rVV10, 3 runs (12 atoms): 135 to 234 s each on 8 vCPUs (AMD EPYC).", "a crystal's r²SCAN+rVV10 relaxation in VASP, with steps from PET-MAD (12 atoms): 473 s on 16 vCPUs (AMD EPYC).", "a crystal's single points in VASP, in r²SCAN+rVV10, r²SCAN, PBEsol and the LDA, with Bader's charges by critic2 (12 atoms): 176 s on 16 vCPUs (AMD EPYC).", "a molecule's r²SCAN+rVV10 relaxation in VASP, and its single points in the other functionals (2 atoms): 496 s on 16 vCPUs (AMD EPYC)."]}